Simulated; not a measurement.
{"formula": "Dy2S3", "space_group": "Pnma", "property": "relaxed structure and ground state", "method": {"name": "r²SCAN", "program": "our DFT code", "in_general": "The crystal is relaxed with density functional theory in our DFT code, a plane-wave PAW code, using r²SCAN, a meta-GGA functional, with spin. DFT starts from a learned potential's guess (PET-MAD or PET-OMat) where that lies near the starting structure, and from the starting structure too where the guess goes far. A few collinear magnetic orders are tried wherever a moment survives, and the relaxation keeps the starting symmetry unless such an order lowers it. All this is at 0 K, for perfectly ordered crystals, without zero-point energy, spin–orbit coupling, a Hubbard U or long-range dispersion forces.", "caveats": ["Holding 4f in the core leaves false steps in formation energy. Beyond La's own error against measurement, our sesquioxides in plain r²SCAN are bound too weakly by 0.4 eV for each Pr, 0.25 for Nd and 0.1 for Sm, and too strongly by up to 0.1 for Tb to Er and 0.2 for Tm.", "The steps are smaller in alloys. The energy above competing phases mostly cancels these steps. A frozen 4f shell overstates the lanthanides' contraction. In our r²SCAN tests against measured cells, insulators' volumes were typically 2% too large with Pr or Nd and 1 to 2% too small with Dy to Tm, against 0.5% too large with Y, La or Lu.", "Our PAW files hold the 4f electrons of Dy in the core, as those of a trivalent ion, so its 4f moments and levels are left out unless a method treats that shell by name."]}, "notes": ["Dy is calculated as trivalent, with its 4f electrons held in the core, so their moment and levels are left out. Its PAW file is pslibrary's, regenerated by Quantum ESPRESSO 7.5's atomic code with an added f projector that was set by agreement with VASP.", "Holding 4f in the core leaves false steps in formation energy. Beyond La's own error against measurement, our sesquioxides in plain r²SCAN are bound too weakly by 0.4 eV for each Pr, 0.25 for Nd and 0.1 for Sm, and too strongly by up to 0.1 for Tb to Er and 0.2 for Tm. Gd's and Lu's, with 4f in the valence, are 0.15 and 0.2 too weak on that scale. The steps are smaller in alloys. The energy above competing phases mostly cancels these steps. A frozen 4f shell overstates the lanthanides' contraction. In our r²SCAN tests against measured cells, insulators' volumes were typically 2% too large with Pr or Nd and 1 to 2% too small with Dy to Tm, against 0.5% too large with Y, La or Lu."], "structure": {"cell": {"a": 7.303, "b": 3.876, "c": 15.158}, "sites": [["Dy", "4c", 0.1392, 0.25, 0.2049], ["Dy", "4c", 0.2661, 0.25, 0.9575], ["S", "4c", 0.0105, 0.25, 0.3927], ["S", "4c", 0.1521, 0.25, 0.7816], ["S", "4c", 0.377, 0.25, 0.5679]], "relaxed_in": "r²SCAN", "starting_structure": "a measured one from the Crystallography Open Database", "before_relaxation": {"space_group": "Pnma", "cell": {"a": 7.284, "b": 3.881, "c": 15.143}, "sites": [["Dy", "4c", 0.1406, 0.25, 0.2043], ["Dy", "4c", 0.2669, 0.25, 0.9571], ["S", "4c", 0.0093, 0.25, 0.3921], ["S", "4c", 0.1499, 0.25, 0.7816], ["S", "4c", 0.3754, 0.25, 0.567]]}}, "values": {"volume_Å3_per_atom": 21.45, "density_g_per_cm3": 6.52, "band_gap_eV": 1.03, "least_direct_gap_eV": 1.07, "magnetic_order_without_4f_moments": "none"}, "measured": ["Measured at an unlisted temperature: a = 7.284 Å, b = 3.881 Å and c = 15.143 Å (Meetsma et al., Acta Crystallographica C, 1991; COD 2000171). The relaxed volume is 0.2% larger. In the measured cell, the relaxed fractional coordinates put every atom within 0.02 Å of its measured place."], "notes_on_the_results": {"notes": ["Relaxed Dy₂S₃: space group Pnma, 20 atoms in the primitive cell, 21.45 Å³ per atom, 6.52 g/cm³", "Neighbours: Dy1 has 8 S at 2.73 to 3.09 Å. Dy2 has 7 S at 2.72 to 2.89 Å. S1 has 5 Dy at 2.72 to 3.09 Å. S2 has 5 Dy (2 at 2.73, 1 at 2.79 and 2 at 2.88 Å). S3 has 5 Dy (2 at 2.77, 2 at 2.84 and 1 at 2.87 Å). The shortest Dy–Dy distance is 3.86 Å.", "Formation energy: −2.399 eV per atom, from hcp Dy (space group P6_3/mmc; taken without spin, though weak 5d moments would lower it by about 20 meV per atom) and orthorhombic S₈ (space group Fddd).", "Magnetism: no moments survive from a start with parallel spins. Dy's 4f moment is left out, since its 4f electrons are held in the core.", "Band gap (r²SCAN): 1.03 eV, indirect, from a point near k = (0.4, 0, 0) to Γ. The least direct gap is 1.07 eV, at Γ. Here k is in the reciprocal axes of the conventional cell."]}, "run_times": {"this_calculation": ["The learned potential PET-OMat, first guess at the structure, which DFT may not use (20 atoms): 9 s on 4 vCPUs (Intel Xeon).", "Our DFT code, r²SCAN single point, 2 runs (20 atoms): 36 s (96 k-points) and 37 s (24 k-points, spin-polarised) on 4 vCPUs (Intel Xeon).", "Our DFT code, r²SCAN relaxation (20 atoms, 24 k-points, 5 steps): 10 s on 16 vCPUs (Intel Xeon).", "Our DFT code, r²SCAN single point with band energies, 2 runs (20 atoms, 24 k-points): 6 s (bands at 23 k-points) and 9 s (bands at 57 k-points) on 16 vCPUs (AMD EPYC).", "Our DFT code, r²SCAN single point with band energies (20 atoms, 24 k-points, bands at 7 k-points): 18 s on 4 vCPUs (Intel Xeon).", "Together these used 13 vCPU-minutes."]}}